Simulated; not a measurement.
{"formula": "Mn2GaCrO6", "space_group": "P1", "property": "band gap and magnetic moments under pressure", "method": {"name": "r²SCAN+U (U = 1.7 eV on Mn and 1 eV on Cr), from cells of slightly less and more volume with the shape and atoms relaxed, at 0 K", "program": "dft", "known_error": "In our tests of r²SCAN on nine mostly stiff crystals without moments, the gap's dE/d ln V was on average 1.0 eV from the measured one and its dE/dP 7 meV per GPa, though a soft crystal's error per GPa can be many times that, and those tests say nothing of a magnet's slopes."}, "notes": ["The remaining notes are on the crystal's structure and ground state.", "In our tests on oxides, the gap in r²SCAN with a U missed measured ones by 0.5 eV on average, and was about as often too wide as too narrow.", "r²SCAN+U can choose the wrong magnetic order, or give one to a crystal that really has none."], "caution": "Some of these results are doubtful; see the notes after them.", "values": {"gap_slope_with_pressure_meV_per_GPa": -1.5, "gap_slope_with_log_volume_eV": 0.3, "least_direct_gap_slope_with_log_volume_eV": 0.63, "log_moment_slope_with_log_volume": 0.26, "hydrostatic_bulk_modulus_GPa": 202}, "structure": {"cell": {"a": 4.979, "b": 5.032, "c": 5.335, "alpha": 64.53, "beta": 62.24, "gamma": 61.12}, "sites": [["Mn", "1a", 0, 0, 0], ["Mn", "1a", 0.4931, 0.5001, 0.5108], ["Ga", "1a", 0.1933, 0.2104, 0.3911], ["Cr", "1a", 0.693, 0.7009, 0.9131], ["O", "1a", 0.097, 0.4226, 0.6952], ["O", "1a", 0.28, 0.9275, 0.1903], ["O", "1a", 0.4078, 0.8046, 0.6984], ["O", "1a", 0.5839, 0.308, 0.2033], ["O", "1a", 0.8065, 0.0842, 0.7201], ["O", "1a", 0.8879, 0.5874, 0.2214]], "relaxed_in": "r²SCAN+U (U = 1.7 eV on Mn and 1 eV on Cr)", "starting_structure": "a calculated one from the Alexandria database"}, "ground_state": {"method": "r²SCAN+U", "program": "dft", "energy_above_hull_meV_per_atom": 60, "band_gap_eV": 1.15, "magnetic_order": "antiferromagnetic"}, "notes_on_the_results": {"notes": ["With 2% less and more volume (steps of 0.02 in ln V), and the shape and atoms relaxed, in the same magnetic order, the pressure changes by +4.27 and −3.82 GPa, which is a bulk modulus of 202 GPa. Each 1% of volume changes a by 0.32%, b by 0.26% and c by 0.33%, and the angles too.", "The r²SCAN+U gap changes by −6 meV when squeezed and by +6 meV when stretched, so dE/d ln V is 0.30 eV and dE/dP is −1.5 meV per GPa.", "The least direct gap changes by −12 meV when squeezed and by +13 meV when stretched, so its dE/d ln V is 0.63 eV and its dE/dP is −3.1 meV per GPa.", "The integral of the spin density's size, which is 1.13 μB per atom, changes by −0.52% when squeezed and by +0.51% when stretched, so d ln m/d ln V is 0.26.", "A slope of under 1 eV in the volume is within the method's error, so even its sign is unsure.", "The remaining notes are on the crystal's structure and ground state.", "In rougher runs, whose k-points may differ, another magnetic order lies only 2.8 meV per Mn or Cr atom above the one that is given, and has a gap in r²SCAN+U that is about 0.7 eV narrower."]}, "run_times": {"this_property": ["r²SCAN+U relaxation in a fixed cell, 11 runs (20 atoms, 200 k-points, spin-polarised): from 54 s (2 steps) to 1.9 min (7 steps) on 16 vCPUs (AMD EPYC), summing to 16 min.", "r²SCAN+U single point with band energies, 3 runs (20 atoms, 200 k-points, spin-polarised): from 39 s (bands at 77 k-points) to 48 s (bands at 99 k-points) on 16 vCPUs (AMD EPYC), summing to 2.2 min.", "Together these used 4.9 vCPU-hours."]}}